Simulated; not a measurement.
{"formula": "Al2Te3", "space_group": "P2_1/c", "property": "dielectric response", "method": {"name": "r²SCAN perturbation theory for the field, and r²SCAN+rVV10 finite displacements for the vibrations, at 0 K", "program": "dft", "known_error": "In our tests against measurements, in r²SCAN, electronic permittivities of main-group and closed-shell compounds were typically 4% too high (65 crystals), and static ones under 20 were 4% off (85, mostly measured at room temperature)."}, "notes": ["The indices and the reflectance, at normal incidence, hold well below the gap and above the vibrations, and the polarisability is by Clausius and Mossotti's relation. A single permittivity is a mean over directions, and the single index and the reflectance follow from the mean electronic permittivity. The principal indices are listed lowest first, and the birefringence is their spread.", "Tensors have x along a and y in the plane of a and b, and a Born tensor is that of the atom at its site's listed position, with a row for each direction of the field. An element's sites are numbered in the structure's order.", "The listed frequencies are harmonic, at Γ and transverse, with each degenerate set given once. Stability away from Γ wasn't calculated.", "The values leave out spin–orbit coupling.", "The remaining notes are on the crystal's structure and ground state.", "The gap in r²SCAN+rVV10 is typically 20 to 30% too narrow, by our tests.", "With spin–orbit coupling a gap in r²SCAN+rVV10 is usually too narrow, so it needn't be nearer the real one than the gap without."], "caution": "Some of these results are doubtful; see the notes after them.", "structure": {"cell": {"a": 7.205, "b": 12.895, "c": 14.312, "beta": 89.93}, "sites": [["Al", "4e", 0.0695, 0.0698, 0.316], ["Al", "4e", 0.0811, 0.7487, 0.8108], ["Al", "4e", 0.4206, 0.0907, 0.6959], ["Al", "4e", 0.4299, 0.0926, 0.1762], ["Te", "4e", 0.0737, 0.076, 0.129], ["Te", "4e", 0.0805, 0.7415, 0.1329], ["Te", "4e", 0.0942, 0.0926, 0.6061], ["Te", "4e", 0.4101, 0.7419, 0.8973], ["Te", "4e", 0.4162, 0.0784, 0.874], ["Te", "4e", 0.4257, 0.0854, 0.363]], "relaxed_in": "r²SCAN+rVV10", "starting_structure": "a calculated one from the Materials Project"}, "values": {"static_permittivity": 7.99, "electronic_permittivity": 6.3, "ionic_permittivity": 1.69, "refractive_index": 2.51, "principal_refractive_indices": [2.346, 2.546, 2.63], "birefringence": 0.284, "reflectance_below_the_gap": 0.185, "electronic_polarisability_Å3_per_formula_unit": 25.3, "static_permittivity_tensor": [[9.58, 0, -0.03], [0, 8.42, 0], [-0.03, 0, 5.99]], "electronic_permittivity_tensor": [[6.92, 0, -0.03], [0, 6.48, 0], [-0.03, 0, 5.51]], "born_charges_e": [{"site": "Al1", "mean": 1.98, "tensor": [[2.31, 0.31, -0.35], [-0.13, 2.29, -0.74], [-0.14, -0.27, 1.35]]}, {"site": "Al2", "mean": 2.03, "tensor": [[2.38, -0.19, 0.28], [0.18, 2.27, -0.92], [0.13, -0.4, 1.43]]}, {"site": "Al3", "mean": 2.02, "tensor": [[2.39, -0.14, 0.27], [0.18, 2.23, -0.86], [0.18, -0.36, 1.44]]}, {"site": "Al4", "mean": 2.01, "tensor": [[2.3, 0.33, -0.35], [-0.16, 2.4, -0.69], [-0.17, -0.27, 1.33]]}, {"site": "Te1", "mean": -1.14, "tensor": [[-1.43, 0.54, 0.1], [0.54, -1.07, 0.3], [0.04, 0.1, -0.91]]}, {"site": "Te2", "mean": -1.3, "tensor": [[-1.13, -0.2, -0.02], [-0.19, -1.54, -0.3], [0, -0.09, -1.23]]}, {"site": "Te3", "mean": -1.58, "tensor": [[-2.11, -0.15, -0.03], [0.11, -1.97, 0.03], [-0.04, -0.01, -0.66]]}, {"site": "Te4", "mean": -1.49, "tensor": [[-2.12, -0.13, -0.04], [0.12, -1.98, 0.02], [-0.07, 0.05, -0.38]]}, {"site": "Te5", "mean": -1.33, "tensor": [[-1.14, 0.2, 0.04], [0.2, -1.52, 0.24], [0.03, 0.1, -1.32]]}, {"site": "Te6", "mean": -1.2, "tensor": [[-1.44, 0.5, 0.09], [0.56, -1.11, 0.32], [0.05, 0.13, -1.05]]}], "infrared_active_frequencies_cm-1": [36, 39, 42, 42, 45, 49, 50, 54, 56, 57, 61, 63, 67, 68, 73, 77, 84, 84, 89, 89, 89, 92, 94, 106, 112, 115, 118, 132, 137, 144, 144, 146, 147, 242, 243, 253, 254, 260, 262, 265, 270, 275, 280, 289, 302, 307, 313, 317, 329, 330, 335, 340, 343, 361, 366, 381, 382], "permittivity_that_each_adds": [0.0, 0.0, 0.0, 0.0, 0.01, 0.01, 0.0, 0.11, 0.02, 0.05, 0.04, 0.0, 0.03, 0.0, 0.01, 0.0, 0.0, 0.01, 0.0, 0.0, 0.0, 0.0, 0.0, 0.0, 0.0, 0.02, 0.01, 0.0, 0.0, 0.0, 0.0, 0.0, 0.0, 0.0, 0.0, 0.3, 0.0, 0.12, 0.02, 0.01, 0.11, 0.0, 0.34, 0.0, 0.2, 0.0, 0.15, 0.0, 0.01, 0.0, 0.0, 0.0, 0.02, 0.0, 0.0, 0.0, 0.08], "other_optical_frequencies_cm-1": [17, 18, 35, 37, 39, 43, 45, 45, 48, 51, 53, 55, 59, 60, 62, 67, 68, 74, 77, 84, 84, 88, 91, 91, 92, 95, 106, 113, 113, 118, 133, 138, 144, 145, 146, 146, 241, 242, 253, 253, 261, 264, 265, 269, 275, 281, 291, 304, 307, 312, 319, 326, 332, 338, 340, 346, 360, 371, 378, 390], "highest_polar_longitudinal_frequency_cm-1": 391}, "ground_state": {"method": "r²SCAN+rVV10", "program": "dft", "energy_above_hull_meV_per_atom": 0, "magnetic_order": "none"}, "notes_on_the_results": {"notes": ["Light that passes straight through the layers has indices of 2.546 and 2.630, which differ by 0.084.", "For a field straight across the layers the static permittivity is 5.99. Of the 1.69 that the ions add to the mean permittivity, 0.34 comes from the vibration at 280 cm⁻¹ (kinetic energy 87% Al and 13% Te), 0.30 from that at 253 cm⁻¹ (83% Al and 17% Te) and 0.20 from that at 302 cm⁻¹ (90% Al). The lowest vibration that adds 0.1 or more is at 54 cm⁻¹ (94% Te), and adds 0.11. The polar vibrations' mean frequency, weighted by what each adds and taken over inverse squares, is 129 cm⁻¹. That leaves out those under 54 cm⁻¹, which together add only 0.02.", "The lowest optical vibration's kinetic energy is 88% Te and 12% Al, and the highest one's 88% Al and 12% Te.", "The lowest frequency is too near zero to tell whether the crystal would distort, since for such a vibration a real one under 20 cm⁻¹ can't be told from an imaginary one.", "The structure's symmetry forbids piezoelectricity.", "The remaining notes are on the crystal's structure and ground state.", "The ground state's band edges weren't searched for again with spin–orbit coupling, so its gap with that may be too wide."]}, "run_times": {"this_property": ["r²SCAN+rVV10 finite-difference Γ-point phonons with their ground state (40 atoms, 16 k-points): 16 min on 16 vCPUs (AMD EPYC).", "r²SCAN DFPT permittivity and Born charges with their ground state (40 atoms, 16 k-points, further k-points of its own for the field's response): 3.7 min on 16 vCPUs (AMD EPYC).", "Together these used 5.2 vCPU-hours."]}}